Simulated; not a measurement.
{"formula": "ZrAuAl", "space_group": "P-62m", "property": "relaxed structure and formation energy", "method": {"name": "r²SCAN", "program": "our DFT code", "known_error": "On alloys and other crystals with few anions or none in our tests, it missed measured formation enthalpies by 0.05 eV per atom and volumes by 1.5% on average. Its competing phases and elements may have used any of our builds. Put on one zero, their energies agreed within 0.13 meV per atom in nine of ten, but about one magnetic run in fifty ended in another state."}, "notes": ["A learned potential took the relaxation's first steps, and DFT finished it. No distortion of lower symmetry was looked for, except any that an order of spins or orbitals brings, so the crystal may be unstable against one.", "The values with spin–orbit coupling rest on a further run, with no atom moved. All the others leave it out. In our tests on six compounds, our DFT code and VASP differed by 0.01 eV per atom on average in the coupling's effect on the formation energy.", "The hull is built from a list of measured and predicted phases of these elements, in the same method. Most of those were relaxed by a learned potential and then loosely by DFT, which in a few left the potential's cell as it was.", "In our tests the cohesive energies of 22 transition metals missed by 0.4 eV per atom on average, and a compound carries its elements' errors in proportion.", "A label such as Au1 counts that element's sites, in the structure's order.", "The formation energy is relative to ω-Zr (lower in r²SCAN than its usual form), fcc Au and fcc Al."], "caution": "Some of these results are doubtful; see the notes after them.", "structure": {"cell": {"a": 6.834, "c": 4.129}, "sites": [["Zr", "3f", 0.4169, 0, 0], ["Au", "1a", 0, 0, 0], ["Au", "2d", "1/3", "2/3", 0.5], ["Al", "3g", 0.7504, 0, 0.5]], "relaxed_in": "r²SCAN", "before_relaxation": {"source": "a calculated one from the Open Quantum Materials Database", "space_group": "P-62m", "cell": {"a": 6.867, "c": 4.157}, "sites": [["Zr", "3f", 0.4177, 0, 0], ["Au", "1a", 0, 0, 0], ["Au", "2d", "1/3", "2/3", 0.5], ["Al", "3g", 0.7502, 0, 0.5]]}}, "values": {"formation_energy_eV_per_atom": -0.696, "energy_above_hull_meV_per_atom": 0, "cohesive_energy_eV_per_atom": 4.93, "band_gap_eV": 0.0, "states_at_fermi_level_per_eV_per_atom": 0.28, "unenhanced_sommerfeld_coefficient_mJ_per_K2_per_mol_of_atoms": 0.65, "density_g_per_cm3": 9.4, "volume_Å3_per_atom": 18.56, "magnetic_order": "none", "formation_energy_with_spin_orbit_eV_per_atom": -0.74, "band_gap_with_spin_orbit_eV": 0.0, "states_at_fermi_level_with_spin_orbit_per_eV_per_atom": 0.32, "dimensions_of_bonding": 3, "is_polar": false, "nearest_neighbours_Å": {"Au–Al": 2.61, "Zr–Au": 2.85}, "neighbours": {"Zr": "5 Au (1 at 2.85 and 4 at 2.91 Å), 6 Al (2 at 3.08 and 4 at 3.23 Å) and 4 Zr at 3.56 Å", "Au1": "6 Al at 2.68 Å and 3 Zr at 2.85 Å", "Au2": "3 Al at 2.61 Å and 6 Zr at 2.91 Å", "Al": "4 Au (2 at 2.61 and 2 at 2.68 Å), 2 Al at 2.95 Å and 6 Zr (2 at 3.08 and 4 at 3.23 Å)"}, "shortest_distances_of_other_pairs_Å": {"Au–Au": 3.95}, "lowest_mixture_of_other_formulas": [{"formula": "Zr2AuAl3", "space_group": "R-3m", "share_of_atoms": 0.667, "formation_energy_eV_per_atom": -0.683, "structure_is_by_analogy": true}, {"formula": "ZrAu2", "space_group": "I4/mmm", "share_of_atoms": 0.333, "formation_energy_eV_per_atom": -0.637, "structure_is_from": "the Materials Project"}], "energy_above_that_mixture_meV_per_atom": -28}, "notes_on_the_results": {"notes": ["The states at the Fermi level are averaged over about 0.1 eV. Its bands overlap so little that this average may be what gives it most of them, so they and the Sommerfeld coefficient are only rough.", "Another structure of this formula, one from Alexandria in space group Pnma, lies 7 meV per atom above the crystal.", "No lower state came from starting with parallel spins.", "It has no gap, as the valence and conduction bands overlap, by at least 0.16 eV.", "With spin–orbit coupling it has no gap, as the valence and conduction bands overlap by at least 0.21 eV. Without it there is none, as they overlap by at least 0.16 eV. The two overlaps come from different k-points, so a change in them needn't all be the coupling's."]}, "run_times": {"relaxation_and_ground_state": ["The learned potential PET-MAD, first guess at the structure, which DFT may not use (9 atoms): 14 s on 4 vCPUs (AMD EPYC).", "Our DFT code, r²SCAN single point, 5 runs (9 atoms): from 9 s (225 k-points, light settings) to 22 s (768 k-points) on 4 vCPUs (Intel Xeon), summing to 81 s.", "Our DFT code, r²SCAN relaxation (9 atoms, 324 k-points, 5 steps): 25 s on 4 vCPUs (Intel Xeon).", "Our DFT code, r²SCAN single point with band energies, 2 runs (9 atoms, 360 k-points): 9 s (bands at 134 k-points) and 18 s (bands at 374 k-points) on 16 vCPUs (Intel Xeon).", "Our DFT code, r²SCAN single point with band energies, 2 runs (9 atoms, 360 k-points): 22 s (bands at 15 k-points) and 24 s (bands at 21 k-points) on 4 vCPUs (Intel Xeon).", "Our DFT code, r²SCAN single point with density of states (9 atoms, 175 k-points, 1,400-point k-mesh for the density of states): 21 s on 4 vCPUs (Intel Xeon).", "Our DFT code, r²SCAN+SOC single point with density of states (9 atoms, 175 k-points, 1,400-point k-mesh for the density of states): 27 s on 16 vCPUs (Intel Xeon).", "Our DFT code, r²SCAN+SOC single point with band energies (9 atoms, 175 k-points, bands at 11 k-points): 5 s on 16 vCPUs (AMD EPYC).", "Together these used 28 vCPU-minutes."]}}